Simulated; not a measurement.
{"formula": "Ni3Sb4O6F6", "space_group": "I-43m", "property": "magnetic ground state among collinear orders", "method": {"name": "r²SCAN+U (U = 2.4 eV on Ni)", "program": "dft", "known_error": "On oxides and halides with a U in our tests, it told rightly whether a magnet has a net moment or is an antiferromagnet in 158 of 184, missed measured ordered moments by 0.3 μB on average, and gave an order to 10 of 11 that really have none."}, "notes": ["The moments are spins alone, and a site's is that within a sphere whose radius is about 0.4 of its atom's shortest bond.", "The values with spin–orbit coupling rest on a further run, with no atom moved and the spins started along c. All the others leave it out.", "In our tests on oxides of divalent Mn or Ni, the gap in r²SCAN with a U was mostly too narrow, by up to 1.8 eV."], "caution": "Some of these results are doubtful; see the notes after them.", "values": {"magnetic_order": "antiferromagnetic", "kind_of_order_is_decided_in_this_method": true, "net_moment_μB_per_formula_unit": 0.0, "site_moments_μB": {"Ni": [1.73, -1.73], "O": [0.03, -0.03]}, "with_spin_orbit": {"sizes_of_spin_moments_μB": {"Ni": 1.72}}, "without_it_on_the_same_k_points": {"sizes_of_spin_moments_μB": {"Ni": 1.73}}, "list_of_orders": [{"order": "the ground state's order (spins opposed in all of the Ni–Ni pairs at 4.05 Å)", "energy_meV_per_magnetic_atom": -53}, {"order": "spins opposed in 2/3 of the Ni–Ni pairs at 4.05 Å", "energy_meV_per_magnetic_atom": -37}, {"order": "spins opposed in 1/3 of the Ni–Ni pairs at 4.05 Å", "energy_meV_per_magnetic_atom": -20}, {"order": "parallel spins", "energy_meV_per_magnetic_atom": 0}]}, "structure": {"cell": {"a": 8.103}, "sites": [["Ni", "6b", 0, 0.5, 0.5], ["Sb", "8c", 0.1622, 0.1622, 0.1622], ["O", "12e", 0.251, 0, 0], ["F", "12d", 0.25, 0.5, 0]], "relaxed_in": "r²SCAN+U (U = 2.4 eV on Ni)", "starting_structure": "a measured one from the Crystallography Open Database"}, "ground_state": {"method": "r²SCAN+U", "program": "dft", "energy_above_hull_meV_per_atom": 0}, "notes_on_the_results": {"notes": ["By their coarse meshes of k-points, the list's energies can be several meV off.", "Spins are opposed in all of the Ni–Ni pairs at 4.05 Å and in none at 5.73 Å. The spins form alternating (111) layers, 2.3 Å apart. The pairs that F bridges at over 140° are Ni–F–Ni at 4.05 Å (180°), all opposed.", "This is the lowest state found from five collinear starts. The list's distances and energies, per Ni, are from rougher runs with fewer k-points, on the structure relaxed from parallel spins. With the full k-points, and relaxed only where that promised a gain, this state lies 53 meV per Ni below parallel spins. The list leaves out the state without moments, which lies at +2255."]}}